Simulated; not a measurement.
{"formula": "C10H16Br2N2Ni", "space_group": "P-1", "property": "orbital make-up of the electronic states", "method": {"name": "r²SCAN+rVV10, with Löwdin's projections of the states", "program": "our DFT code", "known_error": "In our tests on 61 crystals, our DFT code and VASP agreed within 0.05 eV on a centre and 1 point on a share nine times in ten, but another choice of orbitals often changes a share by 10 to 60% of itself, and typically moves a centre by 0.1 eV, or by 0.3 for an early metal's d and 0.7 for a metal's p."}, "notes": ["Our DFT code projects the states on free atoms' orbitals, made orthogonal by Löwdin's method, and our own script averages over energy, so counts and shares are approximate.", "A shell's centre is the mean energy of the middle 80% of its filled states, over all its element's atoms, and its marks are the means around their 10% and 90% points. Its count includes its share of the bonds, so a formally empty shell has one too.", "Energies are from the valence-band top, and states are counted down to −12 eV. A shell may have gaps between its marks, so its centre is a mean and needn't be a level. Weight in a distant band can pull a mark far out, and the centre too.", "The shares of the highest filled and the lowest empty state are means over any states that are degenerate with them. Those within 0.3 eV can differ, since a flatter band nearby can outweigh that state.", "The rest of the states lies in shells that aren't named, such as most elements' outer s, or in no orbital, as between the atoms. Most metals' empty p shells aren't projected on, so their neighbours' counts and shares take in part of that weight.", "These states are calculated without spin–orbit coupling, which would split Br 4p.", "The remaining notes are on the crystal's structure and ground state.", "Without a U, the gap in r²SCAN+rVV10 of a compound with moments on an open d shell can be several times too narrow.", "r²SCAN+rVV10 can choose the wrong magnetic order, or give one to a crystal that really has none."], "caution": "Some of these results are doubtful; see the notes after them.", "values": {"filled_shells": {"N 2p": {"electrons_per_atom": 3.7, "centre_eV": -5.58, "lower_mark_eV": -10.4, "upper_mark_eV": -1.8}, "H 1s": {"electrons_per_atom": 0.7, "centre_eV": -5.65, "lower_mark_eV": -10.2, "upper_mark_eV": -3.3}, "Ni 3d": {"electrons_per_atom": 8.4, "centre_eV": -1.94, "lower_mark_eV": -4.1, "upper_mark_eV": -0.6}, "C 2p": {"electrons_per_atom": 2.9, "centre_eV": -5.37, "lower_mark_eV": -9.4, "upper_mark_eV": -2.4}, "Br 4p": {"electrons_per_atom": 5.6, "centre_eV": -1.67, "lower_mark_eV": -3.6, "upper_mark_eV": -0.5}}, "shares_within_0.3_eV_of_the_valence_band_top_percent": {"Br 4p": 61, "Ni 3d": 22, "N 2p": 10, "C 2p": 3, "H 1s": 1, "the rest": 3}, "shares_within_0.3_eV_of_the_conduction_band_bottom_percent": {"Ni 3d": 73, "Br 4p": 10, "N 2p": 7, "C 2p": 2, "H 1s": 1, "the rest": 6}, "shares_of_the_highest_filled_state_percent": {"Br 4p": 58, "Ni 3d": 21, "N 2p": 13, "C 2p": 3, "H 1s": 2, "the rest": 3}, "shares_of_the_lowest_empty_state_percent": {"Ni 3d": 76, "N 2p": 8, "Br 4p": 6, "C 2p": 2, "H 1s": 1, "the rest": 7}}, "structure": {"cell": {"a": 7.84, "b": 8.446, "c": 10.318, "alpha": 75.7, "beta": 90.07, "gamma": 71.97}, "sites": [["N", "2i", 0.1995, 0.0401, 0.1901], ["N", "2i", 0.1953, 0.7009, 0.3822], ["H", "2i", -0.0063, 0.5385, 0.8152], ["H", "2i", 0.0477, 0.6473, 0.9278], ["H", "2i", 0.0729, 0.7162, 0.7547], ["H", "2i", 0.0536, 0.6692, 0.5488], ["H", "2i", 0.1321, 0.0537, 0.1007], ["H", "2i", 0.2108, 0.3518, 0.6308], ["H", "2i", 0.2631, 0.2005, 0.2923], ["H", "2i", 0.2726, 0.2846, -0.0127], ["H", "2i", 0.2596, 0.7663, 0.1027], ["H", "2i", 0.3038, 0.4172, 0.088], ["H", "2i", 0.4614, 0.21, 0.108], ["H", "2i", 0.4573, 0.9003, 0.2852], ["H", "2i", 0.4498, 0.9596, 0.1091], ["H", "2i", 0.4518, 0.2147, 0.4954], ["H", "2i", 0.4905, 0.6678, 0.1519], ["H", "2i", 0.4757, 0.6026, 0.7092], ["Ni", "2i", 0.0476, 0.9481, 0.3308], ["C", "2i", 0.0114, 0.3351, 0.1729], ["C", "2i", 0.1589, 0.6023, 0.4952], ["C", "2i", 0.2046, 0.2146, 0.1923], ["C", "2i", 0.2465, 0.4273, 0.54], ["C", "2i", 0.3185, 0.2844, 0.0875], ["C", "2i", 0.3242, 0.6292, 0.309], ["C", "2i", 0.3638, 0.7406, 0.1834], ["C", "2i", 0.3784, 0.9133, 0.1935], ["C", "2i", 0.3794, 0.3515, 0.4649], ["C", "2i", 0.4189, 0.4533, 0.3496], ["Br", "2i", 0.1479, 0.0821, 0.8461], ["Br", "2i", 0.2115, -0.002, 0.5283]], "relaxed_in": "r²SCAN+rVV10", "starting_structure": "a measured one from the Crystallography Open Database"}, "ground_state": {"method": "r²SCAN+rVV10", "program": "our DFT code", "energy_above_hull_meV_per_atom": 133, "magnetic_order": "antiferromagnetic"}, "notes_on_the_results": {"notes": ["What a shell has below the lowest energy that is counted, as in the 2s bands of N, O and F, is left out, so its count can be short. That limit may run through a band here, so the marks and centres of N 2p and H 1s may depend on it.", "The remaining notes are on the crystal's structure and ground state.", "Its volume ends 6% smaller than in the measured structure from which it began. The calculation leaves out thermal and zero-point expansion."]}, "run_times": {"this_property": ["Our DFT code, r²SCAN+rVV10 single point with density of states (62 atoms, 48 k-points, 336-point k-mesh for the density of states, spin-polarised): 18 min on 16 vCPUs (AMD EPYC)."]}}